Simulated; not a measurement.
{"formula": "PuHgInSb", "space_group": "Pmmm", "property": "Mössbauer parameters", "of": {"nucleus": "121Sb"}, "method": {"name": "r²SCAN+rVV10", "program": "dft", "known_error": "In our tests its isomer shifts missed 16 measured ones by 0.5 mm/s on average, and its quadrupole couplings missed 83 measured ones of various elements, three of them Sb's, by 10% in the median."}, "notes": ["The parameters are for atoms at rest. Velocities are for the γ ray of 37.13 keV. The coupling is eQVzz, for the ground level's tabulated quadrupole moment Q of −543 mb (Stone, IAEA, INDC(NDS)-0833, 2021).", "The hyperfine field rests on the calculated magnetic order, leaves out its orbital and dipolar parts, and isn't given as a value. At Sb in Pd₂MnSb it was 15% too large (Phys. Rev. C 13, OSTI 7362589).", "The isomer shift is against InSb, from the density at the nucleus by a straight line that is fitted to the measured shifts of 16 sites. In our tests that line put InSb itself at +0.47 mm/s, and not at zero. How well it ranks similar crystals hasn't been tested.", "Spin–orbit coupling is left out, which can move the gradients at and beside Pu, Hg, In and Sb. In our tests it moved some heavy elements' by next to nothing, and Bi's in Bi₂Se₃ by over half.", "The gradients are those of the magnetic state, whose order, uneven filling of the orbitals or slight distortion can give a site a gradient or an asymmetry that the structure's symmetry forbids.", "The remaining notes are on the crystal's structure and ground state.", "A partly filled 5f shell has several states in r²SCAN, and a calculation can end in one that is up to 0.1 eV per atom above the lowest, with another gap and another ranking of the magnetic orders. In our tests, r²SCAN's volumes for metals with moments on plutonium ran from 6% too small to 10% too large.", "The ground state's moments on plutonium are the spins alone, without the orbital moments that spin–orbit coupling brings. The real moments on plutonium, and their order, may be quite different, and in many such metals they vanish.", "DFT can miss strong correlation in the 5f bands of plutonium, so the real states at the Fermi level may be quite different.", "r²SCAN+rVV10 can give a metal moments that are too large, or that the real one lacks, and can choose the wrong order."], "values": {"sites": {"Sb": {"isomer_shift_mm_per_s": -0.61, "quadrupole_coupling_mm_per_s": -14.15, "Vzz_1e21_V_per_m2": 32.3, "asymmetry": 0.24, "Vzz_axis": "along c", "contact_hyperfine_field_T": null}}}, "structure": {"cell": {"a": 4.374, "b": 4.562, "c": 4.976}, "sites": [["Pu", "1a", 0, 0, 0], ["Hg", "1d", 0.5, 0, 0.5], ["In", "1g", 0, 0.5, 0.5], ["Sb", "1f", 0.5, 0.5, 0]], "relaxed_in": "r²SCAN+rVV10", "starting_structure": "a calculated one from the Alexandria database"}, "ground_state": {"method": "r²SCAN+rVV10", "program": "dft", "energy_above_hull_meV_per_atom": 0, "magnetic_order": "antiferromagnetic"}, "notes_on_the_results": {"notes": ["At Sb the calculation gives a contact hyperfine field of zero.", "By Löwdin's projections, Sb's valence shell holds 1.48 s and 3.34 p electrons, of which the p orbital along the axis of Vzz holds 0.98 electrons, and the two across it 1.18 each on average. These counts move charge from anions to cations, so they compare only between sites with like neighbours, and to about 0.03 electron. In our tests such counts followed large changes of a gradient, but not always those of about 10%. In a few test crystals an s electron was worth about −19 mm/s of shift, and a p electron +1."]}, "run_times": {"this_property": ["r²SCAN+rVV10 single point with electric field gradients, 2 runs (8 atoms, spin-polarised): 50 s (1,000 k-points) and 1.7 min (1,944 k-points) on 16 vCPUs (Intel Xeon).", "r²SCAN+rVV10 single point (8 atoms, 432 k-points, spin-polarised): 41 s on 16 vCPUs (Intel Xeon).", "Together these used 51 vCPU-minutes."]}}